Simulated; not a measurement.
{"material": "amorphous SiO₂/largely crystalline HfO₂ with an oxide layer of 75% Nb and 25% Te", "family": "dipole layers between amorphous silica and largely crystalline hafnia", "design": {"dopant": "Te", "codopant": "Nb", "share": 75}, "added_cations_1e14_per_cm2": {"Nb": 5.44, "Te": 1.81}, "method": "Learned potentials made this structure. NEP89 quenched the two films, and PET-MAD relaxed them, and then, with every mass set to 25 u, melted the middle of the stack at 5000 K, held it at 3200 K for 4.5 ps, cooled it to 1400 K in 9 ps and then to 100 K, and relaxed it. r²SCAN at 500 eV (PAW, Γ point, dipole correction) then relaxed it for up to 12 steps, towards 0.12 eV/Å. Atoms tagged 0 stayed where the potentials put them, and those tagged 2 moved as one body. The undoped stacks' and crystalline oxides' values were calculated beforehand in the DFT code, with the same PAW files. A threshold shift is the vacuum step of a blank, which is the same stack with a layer of HfO₂, less this stack's.", "check_against_measurements": "This method missed its check: for six elements, differences between mean shifts were 0.32 V off, where 0.25 was allowed and predicting no change gives 0.44. That supports a large change's direction, and not its size. The other quantities are unchecked. No measured shift was compared for Nb. No measured shift was compared for Te.", "limits": "There is no silicon channel, gate metal or fixed charge, and the layer was put at the interface by hand. The potentials have no explicit long-range electrostatics. PET-MAD's energies favour large dipoles more than r²SCAN's do, so it probably exaggerates differences between layers. The slab's free faces can set its gap. The melt's height is fixed by an assumed volume for each oxide, which the added thickness mostly repeats.", "note": "This is one small glass. Its step scatters from glass to glass by 0.6 to 1.2 V, depending on the layer, so only the mean of many is a prediction. A state's shares are as the DFT code divides it among the atoms, and another division would give other shares.", "zero_of_the_shifts": "The blank only adds HfO₂ to HfO₂, which should shift nothing, yet its vacuum step lies 0.26 ± 0.05 V from that of the stack with no layer, for an unknown cause. So the zero of these shifts is unsure by about that much, and those from the blank were mostly more negative than the measured ones.", "threshold_shift_of_all_cells_V": {"mean": -0.487, "standard_error": 0.064, "cells": 126, "mean_from_the_stack_with_no_layer": -0.21}, "r2SCAN": {"vacuum_step_hafnia_less_silica_eV": -1.616, "slab_gap_eV": 3.534, "highest_filled_state_shares": {"Si": 0.0, "O": 0.87, "Hf": 0.01, "Nb": 0.03, "Te": 0.09}, "lowest_empty_state_shares": {"Si": 0.0, "O": 0.34, "Hf": 0.05, "Nb": 0.41, "Te": 0.19}, "threshold_shift_V": -0.785, "largest_force_left_eV_per_angstrom": 0.104, "dopants": {"Nb": {"effective_coordination_number": 4.72, "oxygen_bond_angstrom": 1.92, "share_of_its_oxygens_on_Si": 0.14, "share_of_its_oxygens_on_Hf": 0.57}, "Te": {"effective_coordination_number": 3.47, "oxygen_bond_angstrom": 1.917, "share_of_its_oxygens_on_Si": 0.14, "share_of_its_oxygens_on_Hf": 0.29}}, "Si_O_Si_bridges": 44, "oxygens_on_one_Si": 8, "O_O_bonds": 0}, "structure_from_the_learned_potentials": {"cell_angstrom": [10.5, 10.5, 30.0], "elements": "Si O O O O O Si Si Si O O Si O O O O Si O Si O O Si Si O O O Si O O Si O O Si Si O Si O Si O O Si Si Si O O O O O Si O O O O O O O O O Si O O O Si O Si O Si O O O Si O Hf Hf Hf O O O O O O O O O O O O Hf Hf Hf O O Hf Hf Hf O Hf Hf O Hf Hf O O O O O Hf O O O Hf Hf O Hf O O O Hf O Hf O O O O O O O O Hf O O O O O O Hf Hf Hf O Hf O O O O O O O O O Nb Te O O O Nb O O Nb O O O Nb O O O Nb Nb O O O Te", "tags": "111000101110100101011000000101000111100011001001010100101011011010010101222211222112211111121122212121211122111121112212211112222212212122211122111111111111111111111111111", "positions_angstrom": [[10.013, 5.837, 11.331], [9.003, 5.587, 9.986], [3.485, 7.638, 9.909], [1.648, 9.165, 5.665], [3.771, 7.743, 5.287], [7.476, 1.032, 5.928], [3.615, 2.351, 12.382], [8.667, 5.42, 8.341], [6.891, 8.856, 11.385], [4.088, 0.864, 12.804], [2.829, 5.12, 11.823], [5.131, 8.196, 6.074], [7.393, 3.792, 13.239], [7.151, 5.95, 8.221], [3.136, 3.356, 7.23], [5.455, 5.644, 12.604], [9.757, 3.975, 6.319], [9.003, 5.696, 12.555], [4.71, 3.02, 7.202], [4.745, 2.978, 11.399], [2.046, 4.251, 9.424], [0.182, 9.459, 6.281], [2.316, 7.725, 5.983], [6.136, 0.165, 7.95], [9.752, 8.157, 5.944], [8.655, 4.036, 7.507], [6.038, 0.501, 6.391], [10.19, 9.719, 12.438], [9.465, 2.635, 5.514], [1.897, 4.076, 11.033], [4.958, 1.707, 6.264], [1.26, 6.576, 5.564], [10.224, 6.617, 6.129], [0.847, 8.667, 12.063], [0.515, 3.93, 15.879], [2.796, 8.315, 14.539], [7.933, 4.979, 19.157], [5.891, 5.716, 7.232], [1.317, 1.88, 8.532], [0.708, 3.971, 7.036], [5.531, 10.445, 9.418], [5.786, 2.73, 10.19], [0.189, 0.71, 8.691], [9.818, 6.382, 7.7], [7.153, 7.314, 11.542], [0.458, 9.828, 7.857], [9.933, 0.17, 5.565], [6.173, 1.148, 10.332], [9.016, 1.282, 6.282], [2.223, 2.546, 11.542], [6.062, 6.858, 6.058], [10.268, 0.631, 10.228], [9.345, 1.273, 7.902], [4.539, 5.926, 8.124], [0.326, 7.234, 11.454], [2.402, 7.455, 7.594], [8.159, 9.758, 10.963], [9.585, 5.311, 5.391], [9.351, 0.182, 11.47], [6.93, 3.824, 10.394], [4.741, 8.423, 7.645], [1.702, 9.328, 10.833], [4.641, 9.852, 13.034], [5.104, 2.772, 8.747], [3.263, 9.116, 10.526], [5.697, 9.625, 5.568], [1.774, 3.389, 8.101], [0.388, 4.488, 11.358], [5.662, 4.224, 6.633], [6.135, 6.06, 17.333], [3.788, 7.325, 8.4], [5.973, 9.044, 10.062], [4.437, 4.492, 24.273], [7.937, 9.745, 24.291], [6.187, 1.828, 23.176], [7.937, 0.713, 22.899], [2.594, 7.326, 20.994], [4.576, 4.878, 19.036], [6.189, 8.45, 24.66], [4.438, 3.239, 22.688], [7.941, 8.494, 22.706], [6.195, 4.668, 20.899], [4.393, 7.366, 19.123], [6.185, 5.64, 24.706], [6.184, 0.394, 24.712], [2.731, 4.626, 20.751], [7.73, 2.315, 18.985], [2.781, 6.079, 19.34], [4.414, 8.768, 20.564], [6.275, 6.195, 19.409], [6.234, 2.084, 21.034], [4.437, 0.712, 22.891], [9.578, 6.104, 19.378], [0.899, 3.568, 20.652], [4.437, 9.746, 24.288], [0.937, 0.713, 22.892], [0.937, 4.494, 24.278], [7.903, 3.523, 20.596], [4.439, 8.492, 22.705], [7.237, 5.309, 11.753], [7.936, 4.492, 24.277], [5.977, 3.219, 16.887], [2.687, 0.396, 24.709], [7.774, 1.63, 14.952], [2.702, 9.891, 20.781], [0.728, 2.468, 18.951], [2.689, 7.082, 23.185], [9.684, 3.2, 24.652], [9.676, 2.103, 20.979], [2.843, 4.96, 17.321], [4.529, 3.499, 20.619], [0.984, 8.803, 20.521], [9.69, 8.453, 24.662], [7.963, 8.844, 20.621], [9.7, 4.652, 20.861], [9.784, 9.863, 20.789], [7.938, 5.968, 22.893], [9.686, 1.831, 23.18], [6.179, 7.419, 21.067], [9.689, 7.083, 23.186], [2.689, 5.641, 24.706], [1.005, 10.347, 18.992], [7.943, 10.362, 19.277], [9.811, 7.358, 20.995], [2.608, 2.089, 20.937], [2.688, 3.201, 24.644], [0.932, 3.24, 22.694], [9.688, 0.396, 24.713], [2.687, 1.829, 23.175], [7.937, 3.24, 22.691], [6.12, 9.896, 20.737], [9.687, 5.641, 24.706], [0.939, 5.965, 22.892], [1.676, 8.67, 13.433], [0.938, 8.491, 22.704], [9.722, 0.863, 19.286], [0.937, 9.747, 24.287], [6.188, 7.083, 23.185], [6.186, 3.198, 24.645], [2.774, 0.903, 19.252], [4.41, 10.203, 18.981], [3.561, 3.308, 13.668], [4.438, 5.965, 22.888], [2.687, 8.453, 24.658], [2.571, 2.103, 17.333], [8.547, 3.83, 16.665], [4.104, 9.306, 14.449], [6.235, 9.651, 12.72], [9.347, 1.228, 17.293], [7.798, 2.101, 16.854], [7.198, 1.958, 13.201], [1.05, 7.496, 18.792], [4.559, 2.143, 19.163], [0.936, 4.922, 18.984], [3.917, 5.242, 13.429], [9.903, 9.01, 16.648], [2.239, 8.447, 16.044], [6.124, 0.81, 19.267], [8.841, 1.507, 12.29], [4.698, 4.997, 15.174], [0.373, 6.62, 15.202], [4.982, 4.7, 16.957], [3.964, 8.903, 11.946], [3.186, 6.803, 14.145], [7.969, 7.48, 19.168], [1.529, 3.572, 17.431], [0.569, 7.775, 16.755], [6.426, 0.762, 17.435], [9.732, 6.155, 17.289], [3.886, 10.346, 9.633], [9.53, 5.197, 15.612]]}, "structure_after_r2SCAN": {"cell_angstrom": [10.5, 10.5, 30.0], "elements": "Si O O O O O Si Si Si O O Si O O O O Si O Si O O Si Si O O O Si O O Si O O Si Si O Si O Si O O Si Si Si O O O O O Si O O O O O O O O O Si O O O Si O Si O Si O O O Si O Hf Hf Hf O O O O O O O O O O O O Hf Hf Hf O O Hf Hf Hf O Hf Hf O Hf Hf O O O O O Hf O O O Hf Hf O Hf O O O Hf O Hf O O O O O O O O Hf O O O O O O Hf Hf Hf O Hf O O O O O O O O O Nb Te O O O Nb O O Nb O O O Nb O O O Nb Nb O O O Te", "tags": "111000101110100101011000000101000111100011001001010100101011011010010101222211222112211111121122212121211122111121112212211112222212212122211122111111111111111111111111111", "positions_angstrom": [[10.065, 5.811, 11.309], [9.055, 5.546, 9.973], [3.51, 7.592, 9.916], [1.648, 9.165, 5.665], [3.771, 7.743, 5.287], [7.476, 1.032, 5.928], [3.626, 2.187, 12.357], [8.667, 5.42, 8.341], [6.929, 8.708, 11.436], [4.079, 0.68, 12.742], [2.941, 4.979, 11.947], [5.131, 8.196, 6.074], [7.685, 3.589, 13.272], [7.151, 5.95, 8.221], [3.136, 3.356, 7.23], [5.6, 5.288, 12.886], [9.757, 3.975, 6.319], [9.06, 5.725, 12.544], [4.71, 3.02, 7.202], [4.778, 2.822, 11.408], [2.083, 4.217, 9.452], [0.182, 9.459, 6.281], [2.316, 7.725, 5.983], [6.136, 0.165, 7.95], [9.752, 8.157, 5.944], [8.655, 4.036, 7.507], [6.038, 0.501, 6.391], [10.393, 9.68, 12.526], [9.465, 2.635, 5.514], [1.967, 4.026, 11.072], [4.958, 1.707, 6.264], [1.26, 6.576, 5.564], [10.224, 6.617, 6.129], [0.973, 8.56, 12.115], [0.804, 3.415, 16.065], [2.904, 8.109, 14.615], [8.226, 4.414, 19.367], [5.891, 5.716, 7.232], [1.317, 1.88, 8.532], [0.708, 3.971, 7.036], [5.638, 10.407, 9.447], [5.82, 2.683, 10.183], [0.189, 0.71, 8.691], [9.818, 6.382, 7.7], [6.967, 7.137, 11.584], [0.458, 9.828, 7.857], [9.933, 0.17, 5.565], [6.314, 1.127, 10.307], [9.016, 1.282, 6.282], [2.244, 2.464, 11.52], [6.062, 6.858, 6.058], [10.257, 0.513, 10.222], [9.345, 1.273, 7.902], [4.539, 5.926, 8.124], [0.391, 7.206, 11.404], [2.402, 7.455, 7.594], [8.333, 9.434, 11.128], [9.585, 5.311, 5.391], [9.448, 0.007, 11.523], [6.926, 3.811, 10.422], [4.741, 8.423, 7.645], [1.841, 9.306, 10.951], [4.697, 9.713, 13.065], [5.104, 2.772, 8.747], [3.376, 9.044, 10.594], [5.697, 9.625, 5.568], [1.774, 3.389, 8.101], [0.462, 4.477, 11.391], [5.662, 4.224, 6.633], [6.389, 5.52, 17.512], [3.788, 7.325, 8.4], [6.139, 9.01, 10.051], [4.735, 3.928, 24.475], [8.235, 9.181, 24.494], [6.484, 1.264, 23.379], [8.235, 0.149, 23.101], [2.892, 6.775, 21.208], [4.868, 4.293, 19.216], [6.486, 7.886, 24.863], [4.736, 2.675, 22.89], [8.238, 7.93, 22.908], [6.479, 4.105, 21.099], [4.687, 6.798, 19.334], [6.482, 5.076, 24.908], [6.481, -0.17, 24.915], [3.026, 4.058, 20.956], [8.01, 1.771, 19.172], [3.076, 5.516, 19.558], [4.723, 8.199, 20.768], [6.563, 5.62, 19.598], [6.544, 1.515, 21.23], [4.735, 0.148, 23.093], [9.852, 5.537, 19.599], [1.169, 3.001, 20.857], [4.734, 9.182, 24.49], [1.234, 0.149, 23.094], [1.234, 3.93, 24.481], [8.198, 2.955, 20.801], [4.737, 7.928, 22.907], [7.299, 5.179, 11.855], [8.233, 3.928, 24.479], [6.218, 2.726, 16.977], [2.985, -0.168, 24.911], [8.039, 1.389, 15.046], [3.014, 9.339, 20.982], [0.89, 1.974, 19.116], [2.986, 6.518, 23.388], [9.981, 2.636, 24.854], [9.958, 1.532, 21.176], [3.074, 4.479, 17.562], [4.819, 2.938, 20.815], [1.287, 8.265, 20.724], [9.988, 7.888, 24.864], [8.262, 8.285, 20.817], [9.984, 4.097, 21.088], [10.076, 9.317, 20.96], [8.235, 5.404, 23.095], [9.984, 1.267, 23.383], [6.469, 6.854, 21.264], [9.986, 6.519, 23.389], [2.986, 5.077, 24.908], [1.311, 9.825, 19.188], [8.231, 9.783, 19.441], [10.122, 6.81, 21.189], [2.883, 1.528, 21.115], [2.986, 2.637, 24.846], [1.23, 2.676, 22.897], [9.986, -0.168, 24.915], [2.985, 1.265, 23.377], [8.234, 2.676, 22.894], [6.426, 9.344, 20.94], [9.984, 5.077, 24.909], [1.236, 5.401, 23.094], [1.772, 8.34, 13.485], [1.235, 7.927, 22.907], [10.002, 0.312, 19.438], [1.235, 9.183, 24.49], [6.485, 6.519, 23.387], [6.484, 2.634, 24.848], [3.114, 0.327, 19.456], [4.73, 9.626, 19.174], [3.575, 3.055, 13.707], [4.736, 5.401, 23.09], [2.985, 7.889, 24.861], [2.85, 1.628, 17.598], [8.852, 3.347, 16.922], [4.139, 9.186, 14.482], [6.302, 9.564, 12.753], [9.574, 0.685, 17.434], [8.064, 1.624, 17.01], [7.334, 1.792, 13.357], [1.417, 6.982, 18.979], [4.863, 1.572, 19.372], [1.219, 4.387, 19.224], [3.998, 4.979, 13.608], [10.064, 8.402, 17.046], [2.32, 8.226, 16.116], [6.445, 0.25, 19.457], [8.861, 1.303, 12.328], [4.724, 4.567, 15.375], [0.696, 6.115, 15.458], [5.204, 4.201, 17.112], [4.11, 8.709, 11.973], [3.443, 6.623, 14.323], [8.252, 6.913, 19.381], [1.773, 3.063, 17.652], [0.866, 7.306, 16.994], [6.713, 0.264, 17.615], [10.06, 5.618, 17.525], [4.01, 10.289, 9.734], [9.841, 4.696, 15.848]]}, "run_times": ["melt and quench of 2 cells with the learned potential PET-MAD, 64 runs (171 atoms): 3,088 to 7,959 s each on 4 vCPUs (AMD EPYC, Intel Xeon).", "r²SCAN relaxation, 128 runs (171 atoms): 127 to 1,144 s each on 16 vCPUs (AMD EPYC, Intel Xeon).", "HSE06 single point, 4 runs (171 atoms): 452 to 833 s each on 16 vCPUs (AMD EPYC, Intel Xeon)."]}